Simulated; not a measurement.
{"formula": "FeAsO4", "space_group": "P2_1/c", "property": "relaxed structure and formation energy", "method": {"name": "r²SCAN+U (U = 2.5 eV on Fe)", "program": "dft", "known_error": "On oxides and halides with a U in our tests, it missed measured formation enthalpies by 0.03 eV per atom and volumes by 1% on average. Its competing phases and elements may have used any of our builds. Put on one zero, their energies agreed within 0.13 meV per atom in nine of ten, but about one magnetic run in fifty ended in another state."}, "notes": ["A learned potential took the relaxation's first steps, and DFT finished it. No distortion of lower symmetry was looked for, except any that an order of spins or orbitals brings, so the crystal may be unstable against one.", "The hull is built from a list of measured and predicted phases of these elements, in the same method. Most of those were relaxed by a learned potential and then loosely by DFT, which in a few left the potential's cell as it was.", "The energies of the metals with a U, and of O₂, F₂ and Cl₂, each have a shift that is fitted to measured formation enthalpies.", "A label such as O1 counts that element's sites, in the structure's order.", "The formation energy is relative to Fe's fitted energy, black As (not its usual form) and O₂'s fitted energy.", "In our tests on oxides, the gap in r²SCAN with a U missed measured ones by 0.5 eV on average, and was about as often too wide as too narrow.", "r²SCAN+U can choose the wrong magnetic order, or give one to a crystal that really has none."], "caution": "Some of these results are doubtful; see the notes after them.", "structure": {"cell": {"a": 5.04, "b": 8.133, "c": 7.991, "beta": 113.24}, "sites": [["Fe", "4e", 0.0895, 0.0398, 0.3252], ["As", "4e", 0.3491, 0.7022, 0.5744], ["O", "4e", 0.1339, 0.6256, 0.0242], ["O", "4e", 0.2353, 0.5781, 0.3923], ["O", "4e", 0.308, 0.2365, 0.3673], ["O", "4e", 0.3268, 0.6038, 0.7524]], "relaxed_in": "r²SCAN+U (U = 2.5 eV on Fe)", "before_relaxation": {"source": "a measured one from the Crystallography Open Database", "space_group": "P2_1/c", "cell": {"a": 5.012, "b": 8.079, "c": 7.961, "beta": 113.09}, "sites": [["Fe", "4e", 0.09, 0.038, 0.327], ["As", "4e", 0.35, 0.702, 0.573], ["O", "4e", 0.143, 0.623, 0.027], ["O", "4e", 0.237, 0.577, 0.389], ["O", "4e", 0.314, 0.233, 0.375], ["O", "4e", 0.337, 0.601, 0.757]]}}, "values": {"formation_energy_eV_per_atom": -1.54, "energy_above_hull_meV_per_atom": 0, "band_gap_eV": 2.97, "gap_is_direct": true, "least_direct_gap_eV": 2.97, "density_g_per_cm3": 4.3, "volume_Å3_per_atom": 12.54, "magnetic_order": "antiferromagnetic", "kind_of_order_is_decided_in_this_method": true, "net_moment_μB_per_formula_unit": 0.0, "dimensions_of_bonding": 3, "is_polar": false, "nearest_neighbours_Å": {"As–O": 1.67, "Fe–O": 1.88}, "neighbours": {"Fe": "5 O at 1.88 to 2.07 Å", "As": "4 O (1 at 1.67, 2 at 1.68 and 1 at 1.72 Å) [AsO₄ tetrahedron]", "O1": "1 As at 1.72 Å and 2 Fe at 2.03 and 2.07 Å", "O2": "1 As at 1.68 Å and 1 Fe at 1.88 Å (As–O–Fe 141°)", "O3": "1 As at 1.68 Å and 1 Fe at 1.90 Å (As–O–Fe 140°)", "O4": "1 As at 1.67 Å and 1 Fe at 1.92 Å (As–O–Fe 144°)"}, "shortest_distances_of_other_pairs_Å": {"Fe–Fe": 3.32}, "lowest_mixture_of_other_formulas": [{"formula": "Fe4O3(AsO4)2", "space_group": "P-1", "share_of_atoms": 0.708, "formation_energy_eV_per_atom": -1.589, "structure_is_from": "the Materials Project"}, {"formula": "As2O5", "space_group": "P2_12_12_1", "share_of_atoms": 0.292, "formation_energy_eV_per_atom": -1.315, "structure_is_from": "the Materials Project"}], "energy_above_that_mixture_meV_per_atom": -31}, "measured": ["Measured at an unlisted temperature: a = 5.012 Å, b = 8.079 Å, c = 7.961 Å and β = 113.09° (Cheetham et al., Nature 320, 46, 1986; COD 1544550). The relaxed volume is 1.5% larger. In the measured cell, the relaxed fractional coordinates put every atom within 0.07 Å of its measured place.", "Measured: density 4.32 g/cm³ (monoclinic, single crystal, specific gravity).", "Measured: formation enthalpy -899 kJ/mol, or -1.553 eV/atom (298.15 K, calorimetry).", "Measured: formation enthalpy -899 kJ/mol (298.15 K, calorimetry).", "Measured: volume 12.36 Å³/atom (diffraction)."], "notes_on_the_results": {"notes": ["Through its 5 O, Fe shares an edge with 1 Fe, and corners with 5 As. Through its 4 O, As shares corners with 5 Fe.", "Another structure of this formula, one from our own calculations in space group Pbcn, lies 2 meV per atom below the crystal, which counts as a tie, and its volume is about 21% smaller.", "The relaxed crystal is itself among the listed phases, one from the Materials Project, and the Materials Project or the COD lists a sample in its space group.", "A non-collinear magnetic order, of which none was calculated, is likely to be lower.", "Occupations of the d shells' natural orbitals, out of 1 for each spin, with U = 2.5 eV on Fe: Fe, majority 0.99 × 5 and minority 0.23, 0.19, 0.13, 0.11, 0.10.", "The band gap is direct, at a point near k = (0.5, 0.25, 0). The valence bands are as high at the zone-boundary point k = (0.5, 0, 0), to within 0.01 eV. Here k is in the reciprocal axes of the conventional cell."]}, "run_times": {"relaxation_and_ground_state": ["The learned potential PET-OMat, first guess at the structure, which DFT may not use (24 atoms): 8 s on 4 vCPUs (AMD EPYC).", "r²SCAN+U single point, 2 runs (24 atoms, 36 k-points): 14 s (light settings) and 21 s (spin-polarised) on 4 vCPUs (AMD EPYC).", "r²SCAN+U single point, 18 runs (spin-polarised): from 7 s (24 atoms, 40 k-points, light settings) to 38 s (24 atoms, 144 k-points) on 16 vCPUs, summing to 3.5 min.", "r²SCAN+U single point (24 atoms, 144 k-points, spin-polarised): 3 s on one H100 GPU.", "r²SCAN+U relaxation, 2 runs (24 atoms, 36 k-points, spin-polarised): 11 s (7 steps) and 22 s (5 steps) on 16 vCPUs (AMD EPYC).", "r²SCAN+U single point with band energies, 3 runs (24 atoms, 144 k-points, spin-polarised): from 34 s (bands at 30 k-points) to 72 s (bands at 89 k-points) on 16 vCPUs (AMD EPYC), summing to 2.4 min.", "Together these used 1.8 vCPU-hours and 3 s of an H100."]}}